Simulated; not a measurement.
{"formula": "Ag2AlAsSe4", "space_group": "I-4", "property": "effective masses", "method": {"name": "r²SCAN+rVV10 without spin–orbit coupling or phonons, as the bare bands' conductivity masses, averaged over each edge's carriers at 300 K", "program": "The DFT code and BoltzTraP2 26.3.1", "known_error": "In our tests against HSE06 with spin–orbit coupling, r²SCAN's mean masses were 8% off for the electrons of 12 semiconductors and 13% off for the holes of nine, which were mostly too light."}, "notes": ["A carrier's mass is the harmonic mean over directions.", "The distance to the next band is the least at one k-point, among the states within 0.1 eV of the edge.", "Coordinates of k are in the reciprocal axes of the conventional cell.", "The remaining notes are on the crystal's structure and ground state.", "r²SCAN+rVV10 puts Cu's and Ag's filled d levels too high, so such a compound's gap is typically 0.6 to 1.1 eV too narrow, and can close."], "structure": {"cell": {"a": 6.054, "c": 11.308}, "sites": [["Ag", "2a", 0, 0, 0], ["Ag", "2c", 0, 0.5, 0.25], ["Al", "2b", 0, 0, 0.5], ["As", "2d", 0, 0.5, 0.75], ["Se", "8g", 0.2304, 0.2342, 0.618]], "relaxed_in": "r²SCAN+rVV10", "starting_structure": "a calculated one from the Alexandria database"}, "values": {"electron_mass_mₑ": 0.66, "electron_masses_by_direction_mₑ": {"in the ab plane": 0.48, "along c": 2.8}, "electron_density_of_states_mass_mₑ": 1.2, "effective_density_of_conduction_states_at_300_K_per_cm3": 3.3e+19, "conduction_bottom_at": "near k = (0, 0, 0.27)", "distance_to_the_next_conduction_band_eV": 0.44, "hole_mass_mₑ": 0.67, "hole_masses_by_direction_mₑ": {"in the ab plane": 0.61, "along c": 0.82}, "hole_density_of_states_mass_mₑ": 1.6, "effective_density_of_valence_states_at_300_K_per_cm3": 5.3e+19, "valence_top_at": "near k = (0.34, 0.07, 0)", "distance_to_the_next_valence_band_eV": 0.72}, "ground_state": {"method": "r²SCAN+rVV10", "program": "dft", "energy_above_hull_meV_per_atom": 127, "magnetic_order": "none"}, "run_times": {"this_property": ["r²SCAN+rVV10 single point with band energies, 2 runs (8 atoms, 4×4×4 k-mesh): 11 s (bands at 2 k-points) and 12 s (bands at 39 k-points) on 4 vCPUs (AMD EPYC).", "r²SCAN+rVV10 single point with band energies, 5 runs (8 atoms, 4×4×4 k-mesh): from 9 s (bands at 139 k-points) to 19 s (bands at 271 k-points) on 16 vCPUs (AMD EPYC), summing to 78 s.", "BoltzTraP2, band interpolation and Boltzmann transport (8 atoms, 4 bands, 672 irreducible k-points): 27 s on 4 vCPUs (AMD EPYC).", "Together these used 24 vCPU-minutes."]}}